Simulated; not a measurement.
{"reaction": "[Ni(H₂O)₆]²⁺ + C₆H₄NO₂⁻ ⇌ [Ni(C₆H₄NO₂)(H₂O)₄]⁺ + 2 H₂O", "what": "Binding of C₆H₄NO₂⁻, to give Ni(II) with 1 × picolinate, at a net charge of +1", "ligand": {"name": "picolinate", "as_a_neutral_molecule": "C₆H₅NO₂", "SMILES_without_its_movable_protons,_and_with_its_donors_numbered": "[n:1]1ccccc1C([O-:2])=[O:3]"}, "about": "An equilibrium in water at 25 °C and infinite dilution, of the sort that decides what wet etches, cleans and polishes dissolve and keep in solution. A complex here has one central atom, and is given in its lowest form found, with whatever number of bound waters that has. Ions and ligands are crossed to fill series, so many of these species would really precipitate, polymerise or react further, or form too slowly to be seen, and none of that is considered.", "series": ["Binding of C₆H₄NO₂⁻, to give M(II) with 1 × picolinate, at a net charge of +1", "Binding of L, with a charge of −1, to give Ni(II) with 1 × L, at a net charge of +1", "Binding of C₆H₄NO₂⁻, to give Ni(II) with n × picolinate, at a net charge of +2 − n"], "method": {"solvent": "There are two models of the water, both inside a continuum. The fuller one gives each solute 12 explicit outer waters, beyond any that are bound to its centre. The other has no outer waters. The continuum has no hydrogen bonds, and hydrates small or highly charged ions too weakly, so without outer waters a reaction that neutralises charge is often too favourable by many powers of ten.", "structures": "The learned potential OrbMol-v2, with a cheap continuum and corrections from DFT, searched the number of bound waters, the donors, the protons' places, the shape and the conformation. The lowest forms were then relaxed in B3LYP-D4 by PySCF, in C-PCM water with SMD's radii, with def2-SVP on H to F, def2-TZVP on heavier atoms (less the main groups' f functions), and diffuse functions on N, chalcogens and halogens. They were ranked by their free energy in ωB97M-V, the main method, less 8 kJ/mol for each bound water, which is our estimate of its gain from outer waters. The lowest was given outer waters, as were any close second and any likely form with one or two more bound waters, which may last only among outer ones. The lowest of those was then taken, by that method and the potential's vibrations, or by DFT's own where those were in doubt. It's used in every method. The model with no outer waters uses the form from which that cluster was begun, which needn't be its own lowest. Except under its clusters, a species is described below as it is with no outer waters.", "outer_waters": "The learned potential searched about 250 arrangements of the outer waters on that form, and B3LYP-D4 relaxed the whole of the likeliest cluster in which the solute keeps its protons and ligands. Its vibrations are from one-sided differences of DFT's forces, less the potential's estimate of their anharmonic error. A solute X has the chemical potential of X(H₂O)₁₂, less that of (H₂O)₁₂ at a twelfth of the liquid's concentration. One minimum so stands for the liquid's many arrangements. Bound waters may come off as it relaxes, which leaves more than 12 outer ones, and those further ones are subtracted at water's own chemical potential. The solute's conformation isn't searched again among the waters, so it may keep an inner hydrogen bond that they would really open. A free ligand, or an ion with only water's ligands, usually has the mean of two or three independent searches. Any CCSD(T) value with outer waters is ωB97M-V's, plus what CCSD(T) changes in the reaction without them, in which each proton is for this counted as H₃O⁺ less H₂O. There is none if a species has another form among the waters.", "free_energies": "All methods share the terms for nuclear motion: a rigid rotor with B3LYP-D4's unscaled harmonic vibrations, from differences of its forces, with Grimme's free-rotor entropy for modes under about 100 cm⁻¹. Small imaginary wavenumbers, which waters' nearly free turns often give, count as real. The terms include the spin's multiplicity and the symmetry number, which for a complex and its clusters is that of its donors on the nearest ideal polyhedron, halved if it's chiral and its ligand isn't. A linear complex has the whole molecule's, if that is larger. Other forms, conformers and orbital degeneracy aren't counted. Solutes are at 1 mol/L, and water is the pure liquid.", "energies": "Final energies are single points by PySCF, in the def2-TZVPD basis with density fitting, in SMD's continuum of water at 25 °C, with SMD18's radii for Br and I and at least 2 Å for each metal. Elements past Kr have def2's scalar-relativistic core potentials, and there is no other relativity, no spin–orbit coupling and no counterpoise correction. The second continuum is C-PCM, with 1.2 times the van der Waals radii (1.32 Å for H, and at least 2.4 Å for metals) and no surface tensions. The values in a vacuum are on the same structures. There most ions with two or more negative charges don't bind their last electrons, which only the basis holds in. Open shells are unrestricted. Several fillings of the centre's open shell were tried where its levels lie close. ", "water": "With outer waters, a water molecule's chemical potential is the step from (H₂O)₁₂ to (H₂O)₁₃, by the means of about 16 searches of each. Without them, it's that of one molecule in the continuum, at 55.34 mol/L.", "properties": "Charges, spins and Wiberg's bond orders are of ωB97M-V's orbitals in SMD, in intrinsic atomic orbitals that are built on the free atoms' Hartree–Fock orbitals. The frontier levels are that calculation's too, where the lowest empty one is often a diffuse state, and the dipole is about the centre of mass.", "tests": "Of 464 species that were searched again with twice the starts, 13 came out over 14 kJ/mol lower with outer waters, which is 2.5 powers of ten in a constant, and 13 as much higher. The largest fall was 25 kJ/mol. Of 925 searches of outer waters on ions that had several, 1 ended over 25 kJ/mol above their middle one, or the lower of two. Such a stray is left out, but wouldn't be noticed in a complex with a ligand, which nearly always has only one. In 189 reactions with no outer waters, ωB97M-V/def2-QZVPPD was 2.9 kJ/mol from the main method on average (4.2% of their free energies' mean size). In 189 reactions with no outer waters, ωB97M-V by Psi4 was 0.9 kJ/mol from the main method on average (1.3% of their free energies' mean size).", "runs": "The runs below include those on rival forms, whose warnings needn't apply to the forms that are used."}, "results": [{"model": "with 12 outer waters", "equation": "[Ni(H₂O)₆]²⁺ + C₆H₄NO₂⁻ ⇌ [Ni(C₆H₄NO₂)(H₂O)₄]⁺ + 2 H₂O", "known_error": "Against 553 binding constants that were measured, or follow from measured constants, ωB97M-V's values with 12 outer waters were 2.5 powers of ten off on average (50% of their mean size), with a mean error of +1.8. The other methods' average misses were: PBE0-D3(BJ) 3.3, r²SCAN-D4 2.9, CCSD(T) 2.5 (on 131). Between like-charged cases that differ only in the ion or the ligand, the 2741 changes were off by 67% of their measured mean size, and 92% of the 1754 of a power of ten or more had the right sign. Within one oxidation state, the 2708 changes were off by 67% of their measured mean size, and 92% of the 1736 of a power of ten or more had the right sign. The check of ωB97M-V, whose marks were 2 powers of ten, 50% and 85%, was missed. For the 172 with a ligand that we class, like this one, as binding by two donors, the mean error was +2.3, with a standard deviation of 1.8. For the 137 with this case's charges, the mean error was +1.3, with a standard deviation of 2.0. For the 43 with this ion, the mean error was +3.4, with a standard deviation of 2.5. For the 3 with this ligand, the mean error was +1.9.", "scatter": "Independent searches of one solute's outer waters scatter by about 6 kJ/mol, which here is a standard deviation of about 1.3 in the value.", "log₁₀ K of binding": {"ωB97M-V": 9.4, "PBE0-D3(BJ)": 10.8, "r²SCAN-D4": 10.1}, "agreement": "The 3 methods agree in sign, and span 1.4, or 15% of ωB97M-V's value. They share the structures and the model of the water, whose errors aren't in that spread."}, {"model": "with no outer waters", "equation": "[Ni(H₂O)₆]²⁺ + C₆H₄NO₂⁻ ⇌ [Ni(C₆H₄NO₂)(H₂O)₄]⁺ + 2 H₂O", "known_error": "Against 553 binding constants that were measured, or follow from measured constants, ωB97M-V's values with no outer waters were 9.3 powers of ten off on average (185% of their mean size), with a mean error of +9.3. The other methods' average misses were: PBE0-D3(BJ) 10.0, r²SCAN-D4 10.1, LC-ωPBE-D3(BJ) 10.4, CCSD(T) 9.1 (on 188). Between like-charged cases that differ only in the ion or the ligand, the 2741 changes were off by 121% of their measured mean size, and 93% of the 1754 of a power of ten or more had the right sign. Within one oxidation state, the 2708 changes were off by 120% of their measured mean size, and 93% of the 1736 of a power of ten or more had the right sign. The check of ωB97M-V, whose marks were 2 powers of ten, 50% and 85%, was missed. For the 172 with a ligand that we class, like this one, as binding by two donors, the mean error was +9.8, with a standard deviation of 4.6. For the 137 with this case's charges, the mean error was +7.7, with a standard deviation of 4.2. For the 43 with this ion, the mean error was +9.3, with a standard deviation of 5.4. For the 3 with this ligand, the mean error was +7.0.", "log₁₀ K of binding": {"ωB97M-V": 13.5, "PBE0-D3(BJ)": 14.1, "r²SCAN-D4": 14.5, "LC-ωPBE-D3(BJ)": 15.1}, "agreement": "The 4 methods agree in sign, and span 1.6, or 12% of ωB97M-V's value. They share the structures and the model of the water, whose errors aren't in that spread.", "in_another_continuum": {"ωB97M-V in C-PCM": 18.1}}], "free_energy's_parts_kJ_per_mol": {"ωB97M-V energy in a vacuum": -811.9, "ωB97M-V SMD solvation": 747.2, "B3LYP-D4 nuclear motion, with spin and symmetry": -12.2, "total with no outer waters": -76.9, "ωB97M-V change to the model with outer waters": 23.2, "total with 12 outer waters": -53.7}, "species": [{"species": "[Ni(H₂O)₆]²⁺", "spin": "triplet", "spins_tried": ["triplet"], "ωB97M-V_⟨S²⟩": 2.003, "coordination_number": 6, "shape": "octahedral", "bonds_to_the_centre": [{"donor": "H₂O", "B3LYP-D4_lengths_Å": [2.083, 2.084, 2.085, 2.086, 2.086, 2.088], "ωB97M-V_bond_orders": [0.17, 0.17, 0.17, 0.17, 0.17, 0.16]}], "ωB97M-V_charges_e": {"Ni": 1.42, "H₂O, on average": 0.1}, "ωB97M-V_spin_on_the_centre": 1.78, "most_positive_proton": {"on": "O", "ωB97M-V_charge_e": 0.436, "B3LYP-D4_bond_length_Å": 0.972}, "ωB97M-V_levels_eV": {"highest filled": -11.33, "lowest empty": 0.349}, "ωB97M-V_dipole_D": 3.65, "ωB97M-V_SMD_solvation_energy_kJ_per_mol": -916.6, "B3LYP-D4_zero_point_energy_kJ_per_mol": 390.5, "B3LYP-D4_symmetric_stretch_of_the_bonds_to_the_centre_cm⁻¹": 361, "symmetry_number": 24, "searched": {"relaxations by the learned potential": 264, "constitutions ranked by DFT": 7, "forms that DFT began to relax": 5}, "its_clusters_with_outer_waters": [{"hydrogen_bonds_given_to_the_outer_waters": 12, "hydrogen_bonds_taken_from_them": 6, "ωB97M-V_charge_on_them_e": 0.51, "B3LYP-D4_bonds_to_the_centre_Å": {"H₂O": [2.1, 2.103, 2.104, 2.112, 2.113, 2.114]}, "ωB97M-V_chemical_potential_less_that_with_no_outer_waters_kJ_per_mol": -19.2}, {"hydrogen_bonds_given_to_the_outer_waters": 12, "hydrogen_bonds_taken_from_them": 5, "ωB97M-V_charge_on_them_e": 0.55, "B3LYP-D4_bonds_to_the_centre_Å": {"H₂O": [2.098, 2.099, 2.101, 2.102, 2.119, 2.124]}, "ωB97M-V_chemical_potential_less_that_with_no_outer_waters_kJ_per_mol": -19.9}, {"hydrogen_bonds_given_to_the_outer_waters": 12, "hydrogen_bonds_taken_from_them": 5, "ωB97M-V_charge_on_them_e": 0.56, "B3LYP-D4_bonds_to_the_centre_Å": {"H₂O": [2.079, 2.094, 2.108, 2.108, 2.121, 2.14]}, "ωB97M-V_chemical_potential_less_that_with_no_outer_waters_kJ_per_mol": -19.3}]}, {"species": "C₆H₄NO₂⁻", "spin": "singlet", "ωB97M-V_most_negative_donor's_charge_e": -0.77, "ωB97M-V_levels_eV": {"highest filled": -9.471, "lowest empty": 0.878}, "ωB97M-V_dipole_D": 15.02, "ωB97M-V_SMD_solvation_energy_kJ_per_mol": -305.9, "B3LYP-D4_zero_point_energy_kJ_per_mol": 238.0, "symmetry_number": 1, "searched": {"relaxations by the learned potential": 176, "constitutions ranked by DFT": 1, "forms that DFT began to relax": 3}, "its_clusters_with_outer_waters": [{"hydrogen_bonds_given_to_the_outer_waters": 0, "hydrogen_bonds_taken_from_them": 5, "ωB97M-V_charge_on_them_e": -0.36, "ωB97M-V_chemical_potential_less_that_with_no_outer_waters_kJ_per_mol": -7.6}, {"hydrogen_bonds_given_to_the_outer_waters": 0, "hydrogen_bonds_taken_from_them": 6, "ωB97M-V_charge_on_them_e": -0.41, "ωB97M-V_chemical_potential_less_that_with_no_outer_waters_kJ_per_mol": -10.1}, {"hydrogen_bonds_given_to_the_outer_waters": 0, "hydrogen_bonds_taken_from_them": 5, "ωB97M-V_charge_on_them_e": -0.38, "ωB97M-V_chemical_potential_less_that_with_no_outer_waters_kJ_per_mol": -8.5}]}, {"species": "[Ni(C₆H₄NO₂)(H₂O)₄]⁺", "spin": "triplet", "spins_tried": ["triplet"], "ωB97M-V_⟨S²⟩": 2.003, "coordination_number": 6, "shape": "octahedral", "opposite_each_other": ["H₂O and H₂O", "H₂O and carboxyl O of C₆H₄NO₂", "H₂O and ring N of C₆H₄NO₂"], "bonds_to_the_centre": [{"donor": "carboxyl O of C₆H₄NO₂", "B3LYP-D4_lengths_Å": [2.037], "ωB97M-V_bond_orders": [0.2]}, {"donor": "ring N of C₆H₄NO₂", "B3LYP-D4_lengths_Å": [2.047], "ωB97M-V_bond_orders": [0.22]}, {"donor": "H₂O", "B3LYP-D4_lengths_Å": [2.101, 2.107, 2.12, 2.122], "ωB97M-V_bond_orders": [0.15, 0.15, 0.15, 0.15]}], "ωB97M-V_charges_e": {"Ni": 1.38, "C₆H₄NO₂": -0.74, "H₂O, on average": 0.09}, "ωB97M-V_spin_on_the_centre": 1.76, "most_positive_proton": {"on": "O", "ωB97M-V_charge_e": 0.434, "B3LYP-D4_bond_length_Å": 0.971}, "ωB97M-V_levels_eV": {"highest filled": -9.919, "lowest empty": 0.253}, "ωB97M-V_dipole_D": 21.88, "ωB97M-V_SMD_solvation_energy_kJ_per_mol": -413.7, "B3LYP-D4_zero_point_energy_kJ_per_mol": 504.9, "symmetry_number": 1, "searched": {"relaxations by the learned potential": 220, "constitutions ranked by DFT": 26, "forms that DFT began to relax": 9}, "B3LYP-D4_harmonic_wavenumbers_cm⁻¹": "49 53 62 90 112 116 120 130 133 139 144 150 158 191 205 206 238 280 283 318 322 346 428 436 441 441 450 459 463 539 575 584 594 603 661 711 716 775 849 854 934 1008 1049 1049 1063 1107 1150 1196 1296 1340 1400 1469 1504 1578 1583 1585 1586 1624 1640 1662 3204 3215 3225 3232 3748 3749 3750 3751 3822 3824 3825 3825", "B3LYP-D4_atoms_Å": "Ni 0.000 0.000 0.000; N 0.359 1.261 1.573; C 0.169 2.584 1.619; C 0.449 3.324 2.769; C 0.940 2.659 3.894; C 1.135 1.276 3.835; C 0.831 0.607 2.652; C 1.006 -0.894 2.490; O 0.683 -1.367 1.347; O 1.438 -1.563 3.443; H -0.216 3.056 0.714; H 0.283 4.402 2.773; H 1.169 3.210 4.808; H 1.515 0.717 4.690; O -0.251 -1.485 -1.465; O -0.693 1.460 -1.353; O 1.957 0.306 -0.755; O -2.001 -0.294 0.641; H -1.027 -1.362 -2.035; H -0.347 -2.376 -1.090; H -1.635 1.374 -1.573; H -0.229 1.457 -2.206; H 2.232 1.237 -0.747; H 2.063 0.018 -1.677; H -2.576 -0.676 -0.042; H -2.444 0.526 0.916", "its_clusters_with_outer_waters": [{"hydrogen_bonds_given_to_the_outer_waters": 7, "hydrogen_bonds_taken_from_them": 5, "ωB97M-V_charge_on_them_e": 0.16, "B3LYP-D4_bonds_to_the_centre_Å": {"carboxyl O of C₆H₄NO₂": [2.056], "ring N of C₆H₄NO₂": [2.061], "H₂O": [2.093, 2.113, 2.119, 2.152]}, "ωB97M-V_chemical_potential_less_that_with_no_outer_waters_kJ_per_mol": -23.1}], "the_first_cluster's_B3LYP-D4_atoms_Å": "Ni 0.000 0.000 0.000; N 0.527 1.359 1.457; C 0.702 2.675 1.308; C 1.063 3.494 2.381; C 1.249 2.916 3.636; C 1.068 1.538 3.783; C 0.703 0.792 2.665; C 0.473 -0.701 2.724; O 0.085 -1.245 1.634; O 0.673 -1.317 3.788; H 0.547 3.079 0.307; H 1.193 4.565 2.223; H 1.532 3.529 4.494; H 1.203 1.042 4.744; O -0.373 -1.466 -1.446; O -0.045 1.410 -1.581; O 2.076 -0.411 -0.394; O -2.058 0.327 0.348; H -1.317 -1.501 -1.757; H -0.147 -2.396 -1.181; H -0.950 1.406 -1.973; H 0.544 1.100 -2.293; H 2.677 0.261 -0.036; H 2.196 -0.396 -1.375; H -2.557 -0.523 0.469; H -2.452 0.734 -0.458; O 1.891 -3.732 3.101; H 1.446 -2.910 3.410; H 2.149 -3.526 2.175; O -2.977 -3.870 -3.724; H -2.979 -3.697 -4.678; H -2.100 -4.292 -3.539; O 1.604 -0.456 -3.061; H 0.848 -1.011 -2.761; H 2.020 -0.924 -3.800; O -0.294 -5.374 3.157; H 0.543 -4.840 3.175; H -0.590 -5.412 4.079; O -0.583 -5.044 -3.089; H 0.111 -4.860 -3.741; H -0.238 -4.682 -2.237; O -2.522 1.927 2.593; H -3.484 1.948 2.695; H -2.369 1.366 1.800; O 2.563 -3.062 0.435; H 3.439 -3.325 0.116; H 2.465 -2.114 0.187; O 0.229 -3.986 -0.703; H -0.386 -3.966 0.073; H 1.123 -3.800 -0.330; O -2.961 -1.616 -2.205; H -3.288 -1.872 -1.315; H -3.025 -2.420 -2.780; O -3.408 -2.034 0.500; H -4.233 -2.078 1.004; H -2.788 -2.686 0.916; O -1.368 -3.520 1.445; H -1.140 -4.195 2.128; H -0.803 -2.733 1.643; O -2.679 1.086 -2.223; H -3.375 1.630 -2.620; H -2.897 0.144 -2.421"}], "run_times": ["a search by a learned potential (OrbMol-v2, with a cheap continuum), with single points by B3LYP-D4 in C-PCM water in PySCF, 3 runs (3 to 19 atoms): 18 to 114 s each on 8 vCPUs (AMD EPYC, Intel Xeon).", "relaxation of the likeliest forms by B3LYP-D4 in C-PCM water, in PySCF (19 atoms): 481 s on 8 vCPUs (AMD EPYC).", "a search by a learned potential (OrbMol-v2, with a cheap continuum), with single points and forces by B3LYP-D4 in C-PCM water in PySCF (19 atoms): 189 s on 8 vCPUs (AMD EPYC).", "relaxation of the likeliest forms by B3LYP-D4 in C-PCM water, in PySCF, 2 runs (3 to 13 atoms): 17 to 186 s each on 4 vCPUs (AMD EPYC).", "vibrations by B3LYP-D4 in C-PCM water, in PySCF, 2 runs (3 to 13 atoms): 5 to 374 s each on 4 vCPUs (AMD EPYC).", "def2-TZVPD single points in PySCF, in four functionals in SMD water, and in ωB97M-V also in C-PCM and a vacuum, 6 runs (3 to 19 atoms): 11 to 470 s each on 4 vCPUs (AMD EPYC).", "vibrations by B3LYP-D4 in C-PCM water, in PySCF, 2 runs (19 to 26 atoms): 258 to 1,387 s each on 16 vCPUs (AMD EPYC).", "a search of outer waters by a learned potential (OrbMol-v2, with a cheap continuum), 7 runs (49 to 62 atoms): 633 to 1,552 s each on 32 vCPUs (AMD EPYC, Intel Xeon).", "relaxation with outer waters by B3LYP-D4 in C-PCM water, in PySCF, 6 runs (49 to 55 atoms): 601 to 1,260 s each on 16 vCPUs (AMD EPYC, Intel Xeon).", "vibrations with outer waters by B3LYP-D4 in C-PCM water, in PySCF, 20 runs (49 to 62 atoms): 1,130 to 5,235 s each on 32 vCPUs (AMD EPYC, Intel Xeon).", "def2-TZVPD single points in PySCF, in three functionals in SMD water, 6 runs (49 to 55 atoms): 785 to 1,486 s each on 16 vCPUs (AMD EPYC, Intel Xeon).", "a search by a learned potential (OrbMol-v2, with a cheap continuum), with single points and forces by B3LYP-D4 in C-PCM water in PySCF (29 atoms): 974 s on 16 vCPUs (Intel Xeon).", "relaxation of the likeliest forms by B3LYP-D4 in C-PCM water, in PySCF (29 atoms): 1,556 s on 16 vCPUs (Intel Xeon).", "def2-TZVPD single points in PySCF, in four functionals in SMD water, and in ωB97M-V also in C-PCM and a vacuum, 3 runs (26 atoms): 1,015 to 1,569 s each on 8 vCPUs (AMD EPYC, Intel Xeon).", "relaxation with outer waters by B3LYP-D4 in C-PCM water, in PySCF (62 atoms): 1,394 s on 32 vCPUs (AMD EPYC).", "def2-TZVPD single points in PySCF, in three functionals in SMD water (62 atoms): 1,529 s on 32 vCPUs (AMD EPYC)."]}